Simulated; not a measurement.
{"formula": "Y4Pt3Ga", "space_group": "Pmm2", "property": "plasma frequency and Fermi velocity", "method": {"name": "r²SCAN", "program": "The DFT code and BoltzTraP2 26.3.1", "known_error": "In our tests on 28 metals, its plasma frequencies missed the measured ones by 13% in the median and were mostly too high, most of all in the magnets Fe and FeSn, at 1.7 and 2.6 times the measured."}, "notes": ["BoltzTraP2 interpolated the bands from 210 irreducible k-points. The sums over the Fermi surface are at 300 K, without spin–orbit coupling. The plasma frequency is Drude's, unscreened. All electrons are taken to have one mean free path λ, which isn't calculated. Correlations that make electrons heavier are left out."], "values": {"plasma_frequency_eV": 3.43, "rms_fermi_velocity_1e5_m_per_s": 3.92, "resistivity_times_mean_free_path_1e-16_ohm_m2": 18.3, "lowest_plasma_frequency_eV": 1.93, "highest_plasma_frequency_eV": 4.27, "resistivity_times_mean_free_path_along_best_axis_1e-16_ohm_m2": 11.4, "resistivity_times_mean_free_path_along_worst_axis_1e-16_ohm_m2": 51.2}, "structure": {"cell": {"a": 3.794, "b": 4.439, "c": 10.678}, "sites": [["Y", "1a", 0, 0, 0], ["Y", "1b", 0, 0.5, 0.2861], ["Y", "1c", 0.5, 0, 0.501], ["Y", "1d", 0.5, 0.5, 0.7718], ["Pt", "1a", 0, 0, 0.7263], ["Pt", "1b", 0, 0.5, 0.5534], ["Pt", "1c", 0.5, 0, 0.2176], ["Ga", "1d", 0.5, 0.5, 0.0629]], "relaxed_in": "r²SCAN", "starting_structure": "a calculated one from the Alexandria database"}, "ground_state": {"method": "r²SCAN", "program": "dft", "energy_above_hull_meV_per_atom": 17, "magnetic_order": "none"}, "notes_on_the_results": {"notes": ["The plasma frequency is 4.27 eV along a, 3.66 along b and 1.93 along c, with a root mean square of 3.43. On their own k-mesh, these sums have 0.66 states per eV and atom at the Fermi level.", "The resistivity times λ is 11.4 × 10⁻¹⁶ Ω m² along a, 17.6 along b and 51.2 along c, with a harmonic mean of 18.3."]}, "run_times": {"this_property": ["r²SCAN single point with band energies (8 atoms, 252 k-points, bands at 90 k-points): 44 s on 4 vCPUs (AMD EPYC).", "r²SCAN single point with band energies, 2 runs (8 atoms, 252 k-points): 13 s (bands at 210 k-points) and 22 s (bands at 320 k-points) on 16 vCPUs (AMD EPYC).", "BoltzTraP2, band interpolation and Boltzmann transport, 2 runs (8 atoms, 7 bands): 3 s (90 irreducible k-points) and 3 s (210 irreducible k-points) on 4 vCPUs (AMD EPYC).", "Together these used 13 vCPU-minutes."]}}